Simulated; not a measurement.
{"material": "amorphous Ge₃₃Se₃₇S₃₀", "nominal_atomic_percent": {"Ge": 33.0, "S": 30.0, "Se": 37.0}, "how_its_cells_were_made": "A learned potential (a NEP) cooled 6 melts of about 100 atoms (starting temperature 1200 K) at 0.7 K/ps, under 0.3 GPa, and another, PET-MAD, annealed them. VASP, in r²SCAN+rVV10 without spin, then relaxed each glass's atoms and volume at 0 K. The melts were cooled under a load, which was chosen to bring six trial glasses near their measured densities. So fast a quench leaves more disorder than a real glass has, and the composition may really crystallise or unmix.", "cells": 6, "density": {"method": "The volume that VASP's r²SCAN+rVV10 gave after the learned potential's quench.", "known_error": "It was about 4% under the measured density in 32 chalcogenide glasses and films.", "g_per_cm3": 3.52}, "thermal_conductivity": {"method": "Calculated by the harmonic theory of Allen and Feldman, in r²SCAN+rVV10 without spin, by our plane-wave PAW DFT code. That relaxed each cell's atoms again at its volume, to 0.003 eV/Å, and found its force constants by perturbation theory, at 300 eV and Γ. They were interpolated to 4×4×4 wavevectors, with the long-ranged forces of the Born charges. A mode's diffusivity sums its couplings to the others by the heat flux, and we gave that sum's delta function a Gaussian's standard deviation of 0.5 to 0.54 meV, which is four spacings of the lower half of the modes. The modes have Bose–Einstein statistics, and the structure is frozen at every temperature. Anharmonicity, the long free paths of sound waves, any electrons' heat and a film's interfaces are left out.", "known_error": "It usually reads low, and it failed its check on changes. For about 35 chalcogenide glasses and films at room temperature, it gave a median of about 0.75 of the measured value, and 0.6 to 1.15 for eight in ten. Most bulk selenides read about 0.7, as did Ge₂Sb₂Te₅, the best-measured film, while one laboratory's films and two Te-rich glasses mostly read high. It followed the changes among bulk Ge–Ga–Se glasses, but among like tellurides it did worse than assuming none. Other temperatures are unchecked, and many such glasses soften or crystallise below 600 K.", "numerical_tests": "In tests on about ten chalcogenide cells, another k-point moved the value at 300 K by up to 4%, and the recommended 500 eV by about 1% at most. Leaving out the Born charges' forces lowered it by 2 to 6%. VASP's force constants, with our own sum, gave 7% more in one cell. Twice the atoms moved GeSe₂'s by −1 ± 3%.", "at_300_k_w_per_m_k": 0.165, "its_standard_error_over_the_cells": 0.005, "by_cell_at_300_k_w_per_m_k": {"1": 0.158, "2": 0.159, "3": 0.167, "4": 0.183, "5": 0.152, "6": 0.17}, "thermal_diffusivity_at_300_k_mm2_per_s": 0.129, "by_temperature_w_per_m_k": {"100 K": 0.14, "150 K": 0.153, "200 K": 0.159, "250 K": 0.163, "300 K": 0.165, "400 K": 0.167, "500 K": 0.168, "600 K": 0.169}}, "minimum_thermal_conductivity": {"method": "Cahill and Pohl's formula, for comparison, with the speeds of sound from Voigt's averages of VASP's r²SCAN+rVV10 elastic constants. For those a learned potential proposed how the ions follow a strain.", "known_error": "It reads high. For about 35 chalcogenides, the value at 300 K was a median 1.3 times the measured one, and 1.1 to 2.1 for eight in ten. Such cells' Young's moduli average about 14% under the measured ones, so the speeds are probably a little low.", "longitudinal_and_transverse_speeds_km_per_s": [2.46, 1.37], "at_300_k_w_per_m_k": 0.3, "at_high_temperature_w_per_m_k": 0.3}, "thermodynamics": {"method": "Our harmonic sums over the same r²SCAN+rVV10 modes of our DFT code, at constant volume.", "known_error": "They weren't checked against measurements. They leave out anharmonicity, expansion, the glass transition and the configurational entropy.", "heat_capacity_j_per_g_k": {"100 K": 0.234, "150 K": 0.295, "200 K": 0.33, "250 K": 0.351, "300 K": 0.363, "400 K": 0.377, "500 K": 0.384, "600 K": 0.388}, "vibrational_entropy_at_300_k_j_per_k_and_mole_of_atoms": 35.4, "zero_point_energy_mev_per_atom": 35.0}, "vibrations": {"method": "Our sums over the same harmonic r²SCAN+rVV10 modes and Allen–Feldman diffusivities of our DFT code, with the cells pooled. A participation ratio is 1 where all atoms share a mode's energy equally.", "known_error": "They weren't checked against measurements. In four cells of various glasses, VASP's wavenumbers agreed within about 5 cm⁻¹ (root mean square). So small a cell describes the lowest band poorly, and overstates a localised mode's participation ratio.", "columns": ["per cent of the modes", "their mean diffusivity in mm²/s", "per cent of the conductivity at 300 K", "their mean participation ratio at Γ", "per cent of the infrared intensity at Γ, by the Born charges of every cell"], "by_wavenumber_per_cm": {"0 to 50": [11.4, 0.366, 35.2, 0.39, 0.3], "50 to 100": [20.6, 0.2, 34.5, 0.42, 1.8], "100 to 150": [16.1, 0.117, 15.5, 0.36, 5.0], "150 to 200": [9.2, 0.067, 4.9, 0.23, 5.5], "200 to 250": [9.7, 0.022, 1.7, 0.12, 13.2], "250 to 300": [10.7, 0.038, 3.0, 0.15, 18.7], "300 to 350": [7.7, 0.033, 1.8, 0.11, 21.3], "350 to 400": [10.1, 0.043, 2.8, 0.11, 27.2], "400 to 450": [4.6, 0.017, 0.5, 0.06, 7.0], "450 to 500": [0.1, 0.0, 0.0, 0.02, 0.0]}}, "dielectric_response": {"method": "Perturbation theory in r²SCAN+rVV10 by our DFT code, on one shifted k-point, with the ions' part from the harmonic modes at Γ. One soft mode can dominate that part in a cell, so these are medians over every cell.", "known_error": "These weren't checked against measurements, and defect levels in a quenched cell's gap can inflate them. In 99 chalcogenide cells the electronic constant was a median 6% above that of a method in VASP, and the static one 9%.", "electronic_dielectric_constant": 5.54, "static_dielectric_constant": 7.95, "mean_born_charges_e": {"Ge": 2.43, "S": -1.38, "Se": -1.03}}, "run_times": ["r²SCAN+rVV10 relaxation, perturbation theory with a field and Allen–Feldman sums in our DFT code, 6 runs (100 atoms): 793 to 1,011 s each on 16 vCPUs (AMD EPYC)."]}